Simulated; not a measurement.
{"formula": "RbCuAmS3", "space_group": "Cmcm", "property": "band gap", "method": {"name": "HSE06, without phonons or spin–orbit coupling", "program": "dft", "known_error": "In our tests HSE06 left no gap in two magnets that are measured to have one of about 1 eV or more."}, "notes": ["The calculation keeps the crystal's symmetry, so it could miss a gap that needs orbitals or charges to order, or atoms to pair.", "The remaining notes are on the crystal's structure and ground state.", "Nearly all the compounds of Am from which the hull is built are copies of like elements' compounds, so a missing competing phase is likelier than usual.", "A partly filled 5f shell has several states in r²SCAN, and a calculation can end in one that is up to 0.1 eV per atom above the lowest, with another gap and another ranking of the magnetic orders. In our tests against measurement, r²SCAN bound trivalent americium too weakly, by about 0.8 eV for each Am atom, and tetravalent by 0.4. So it can make americium divalent where it really isn't.", "The ground state's moments on americium are the spins alone, without the orbital moments that spin–orbit coupling brings. In trivalent americium, the usual kind, the orbital moment cancels the spin, so americium may really have no moment.", "r²SCAN puts the filled 5f levels of americium too high and the empty ones too low, which can close a gap.", "r²SCAN+rVV10 can give a metal moments that are too large, or that the real one lacks, and can choose the wrong order."], "caution": "The crystal's structure or ground state is in some doubt; see the notes after the results.", "values": {"band_gap_eV": 0.0}, "structure": {"cell": {"a": 3.969, "b": 14.281, "c": 10.33}, "sites": [["Rb", "4c", 0, 0.261, 0.25], ["Cu", "4c", 0, 0.5396, 0.25], ["Am", "4a", 0, 0, 0], ["S", "4c", 0, 0.9464, 0.25], ["S", "8f", 0, 0.3781, 0.5625]], "relaxed_in": "r²SCAN+rVV10", "starting_structure": "a guess, made by putting other elements into another crystal's structure, with its cell estimated from like compounds, by learned potentials and a fit to DFT's volumes"}, "ground_state": {"method": "r²SCAN+rVV10", "program": "dft", "energy_above_hull_meV_per_atom": 0, "band_gap_eV": 0.0, "band_gap_with_spin_orbit_eV": 0.0, "magnetic_order": "antiferromagnetic", "kind_of_order_is_decided_in_this_method": false}, "notes_on_the_results": {"notes": ["The remaining notes are on the crystal's structure and ground state.", "The magnetic order is undecided, since the lowest states are too close to rank with confidence."]}, "run_times": {"this_property": ["HSE06 single point with band energies, 3 runs (24 atoms, 32 k-points, bands at 6 k-points, spin-polarised): 25 to 90 min each on 32 vCPUs (Intel Xeon), summing to 2.4 h.", "PBEsol+U single point, 4 runs (24 atoms, 6 k-points, spin-polarised): 30 s to 2.5 min each on 4 vCPUs (Intel Xeon), summing to 4.7 min.", "PBEsol+U search for the lowest filling of the orbitals (24 atoms, 6 k-points, spin-polarised, light settings): 5.2 min on 4 vCPUs (Intel Xeon).", "HSE06 single point with band energies, with its SCF unconverged, 2 runs (24 atoms, 32 k-points, bands at 6 k-points, spin-polarised): 6.9 to 15 min each on 32 vCPUs (Intel Xeon).", "Together these used 90 vCPU-hours."]}}